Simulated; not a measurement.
{"formula": "Ta2Pd9Sn", "space_group": "P4/mmm", "property": "electric field gradients and quadrupole couplings", "method": {"name": "r²SCAN", "program": "our DFT code", "known_error": "In our tests on 74 crystals, 83 quadrupole couplings of various elements lay typically 10% from the measured ones, and within 25% four times in five, though small ones can be far off."}, "notes": ["The gradients are for atoms at rest. Vzz is the tensor's principal value of largest size. A coupling is the size of eQVzz/h, for the isotope's tabulated quadrupole moment Q (Stone, IAEA, INDC(NDS)-0833, 2021). A site's number counts its element's sites in the structure's order.", "Spin–orbit coupling is left out, which can move the gradients at and beside Ta and Sn. In our tests it moved some heavy elements' by next to nothing, and Bi's in Bi₂Se₃ by over half."], "caution": "Some of these results are doubtful; see the notes after them.", "structure": {"cell": {"a": 3.949, "c": 11.966}, "sites": [["Ta", "2g", 0, 0, 0.3308], ["Pd", "1c", 0.5, 0.5, 0], ["Pd", "2e", 0, 0.5, 0.5], ["Pd", "2h", 0.5, 0.5, 0.3396], ["Pd", "4i", 0, 0.5, 0.1786], ["Sn", "1a", 0, 0, 0]], "relaxed_in": "r²SCAN", "starting_structure": "a calculated one from the Alexandria database"}, "values": {"sites": {"Ta": {"Vzz_1e21_V_per_m2": -2.25, "asymmetry": 0.0, "isotope": "181Ta", "quadrupole_coupling_size_MHz": 172, "highest_NQR_line_MHz": 36.9}, "Pd1": {"Vzz_1e21_V_per_m2": -8.57, "asymmetry": 0.0, "Vzz_axis": "along c", "isotope": "105Pd", "quadrupole_coupling_size_MHz": 137, "highest_NQR_line_MHz": 41.0}, "Pd2": {"Vzz_1e21_V_per_m2": -7.17, "asymmetry": 0.03, "Vzz_axis": "at right angles to c", "isotope": "105Pd", "quadrupole_coupling_size_MHz": 114, "highest_NQR_line_MHz": 34.3}, "Pd3": {"Vzz_1e21_V_per_m2": -8.53, "asymmetry": 0.0, "Vzz_axis": "along c", "isotope": "105Pd", "quadrupole_coupling_size_MHz": 136, "highest_NQR_line_MHz": 40.8}, "Pd4": {"Vzz_1e21_V_per_m2": -7.12, "asymmetry": 0.11, "Vzz_axis": "at right angles to c", "isotope": "105Pd", "quadrupole_coupling_size_MHz": 114, "highest_NQR_line_MHz": 34.0}, "Sn": {"Vzz_1e21_V_per_m2": -3.01, "asymmetry": 0.0}}}, "ground_state": {"method": "r²SCAN", "program": "our DFT code", "energy_above_hull_meV_per_atom": 55, "magnetic_order": "none"}, "notes_on_the_results": {"notes": ["By Löwdin's projections, Pd1's d orbitals hold 9.38 electrons, and dxy + dx²−y² − (dxz + dyz)/2 − dz² is −0.09, with z along the axis of Vzz; Pd2's d orbitals hold 9.25 electrons, and dxy + dx²−y² − (dxz + dyz)/2 − dz² is −0.07, with z along the axis of Vzz; Pd3's d orbitals hold 9.24 electrons, and dxy + dx²−y² − (dxz + dyz)/2 − dz² is −0.10, with z along the axis of Vzz. These counts move charge from anions to cations, so they compare only between sites with like neighbours, and to about 0.03 electron. A positive imbalance makes Vzz more positive, but uneven p orbitals, which aren't counted, often outweigh it.", "The gradient at Pd1, Pd2, Pd3 and Pd4 is what is left of large parts that cancel. In our repeats of gradients over 0.3 × 10²¹ V/m² that passed our other checks, our DFT code's and VASP's sizes differed by over a quarter at 3 of 36 sites of Pd and 12 of 55 of Pt.", "At Ta and Sn, a coarser mesh of k-points may change the gradient by up to a quarter, or by 0.04 × 10²¹ V/m² where it is small."]}, "run_times": {"this_property": ["Our DFT code, r²SCAN single point with electric field gradients (12 atoms, 1,014 k-points): 13 s on 16 vCPUs (AMD EPYC).", "Our DFT code, r²SCAN single point with electric field gradients (12 atoms, 486 k-points): 27 s on 4 vCPUs (AMD EPYC).", "Our DFT code, r²SCAN single point (12 atoms, 486 k-points): 40 s on 4 vCPUs (AMD EPYC).", "Together these used 7.9 vCPU-minutes."]}}